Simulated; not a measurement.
{"fragment": "CH3Cl", "formula": "CH3Cl", "face": "CoSi₂(111)", "about": "Part of a network of reactions for the thermal atomic layer deposition of CoSi2 on itself. The slab was cut from the crystal at rev-vdW-DF2's lattice (a = 5.349 Å), and is 10.7 Å thick, with its lowest 50% of atoms held and Si outermost. In rev-vdW-DF2 it had the lowest surface energy of 18 endings of 9 low-index faces that aren't polar, each in its smallest cell, at chemical potentials midway between those of the film's equilibria with its two neighbouring solids. In rev-vdW-DF2's tests of this slab with Cl, CO and an adatom, a finer k-mesh than the energies' moved an energy of adsorption by up to 0.02 eV (1.6%), a wider cell (where the site was the same) by 0.01 eV (1.2%), and more held layers by 0.09 eV (7.5%), where the percentages are of those energies' mean size.", "method": "Plane-wave PAW DFT. rev-vdW-DF2 made the structures and vibrations, from starts that learned potentials proposed, and r²SCAN+rVV10, optB88-vdW and RPBE are single points on those structures. optB88-vdW is close kin to rev-vdW-DF2, so their agreement shows little, and RPBE has no dispersion, so it binds large fragments too weakly. A star marks what is adsorbed. Each fragment is alone in its cell on a clean face, where a film that grows is crowded and rough. Energies are electronic, with no zero-point energy unless they say so. The slab is Co36Si72, with its lowest 54 atoms held, in a cell of 1.12 nm² by 27.5 Å, with a dipole correction. Its k-mesh is 2×2 shifted for structures and 3×3 shifted for energies, which are extrapolated from a Gaussian smearing of 0.2 eV. Each energy had a search for lower electronic states. rev-vdW-DF2's also tested for a magnet, and the other methods have spin only where it found one. Free molecules and solids were relaxed in rev-vdW-DF2 too, in cells and meshes of their own, and each method has one cutoff for them and the slab. Atoms count as bonded within 1.22 times the sum of their covalent radii plus 0.1 Å, and hollows of different stacking aren't told apart. Wavenumbers are with the slab held still, so by the reduced mass the stretch of a bond to one of its atoms is too low, by up to about half where that atom is much the lighter.", "search": "The learned potential PET-MAD relaxed 40 starts, which were made by docking it at random sites. It then tried 16 changes to the lowest. Another learned potential relaxed 96 more starts. DFT relaxed 5 of the proposed structures.", "known_errors": ["Against 9 binding energies of H, O and small molecules on Ru, Rh and Ir, derived from measurements, the mean absolute error was 0.33 eV (29% of the mean size) in rev-vdW-DF2, 0.49 (43%) in r²SCAN+rVV10, 0.33 (29%) in optB88-vdW and 0.29 (25%) in RPBE. In rev-vdW-DF2, all of them were too strong. RPBE's error is mostly that of NH₃ and two alkanes, which it binds too weakly or not at all. In rev-vdW-DF2, 7 differences between them of over 0.2 eV (0.61 on average) were 25% off, and 100% had the right sign. So rev-vdW-DF2 missed our pass mark (0.2 eV and 25%, with differences under 50% off and 85% right in sign). Trends between faces are barely tested. No measured case had a halogen, a precursor or a large ligand, or was on Mo or a compound.", "A random 75 early fragments were searched again, about three times as hard and from another seed. In rev-vdW-DF2 that found a state over 0.1 eV lower (3% of a mean formation energy) in 6 of them, by at most 0.8 eV. The larger ones among them had had about 50 to 65 starts on PET-MAD, where later ones have 112."], "adsorption_energy_eV": {"reaction": "CH3Cl(g) → CH3Cl*", "rev-vdW-DF2": -0.29, "r²SCAN+rVV10": -0.3, "optB88-vdW": -0.33, "RPBE": 0.11, "range": "0.44 eV, 171% of their mean size (0.04 eV without RPBE)", "signs": "differ, but only by RPBE's"}, "formation_energy_eV": {"reaction": "CH4(g) + HCl(g) → CH3Cl* + H2(g)", "rev-vdW-DF2": 0.56, "r²SCAN+rVV10": 0.64, "optB88-vdW": 0.49, "RPBE": 1.05, "range": "0.56 eV, 82% of their mean size (0.15 eV without RPBE)", "signs": "agree"}, "desorption": {"about": "Whole, by detailed balance with an ideal gas, assuming that every collision sticks with no barrier, on 15 sites a nm². It may react sooner. The adsorbate's atoms vibrate harmonically on a rigid slab, with imaginary modes and those under 50 cm⁻¹ raised to that, which understates the entropy of what is loosely bound.", "°C": [200, 300, 400], "rev-vdW-DF2_zero_point_change_on_adsorbing_eV": 0.02, "free_energy_of_adsorption_at_10_Pa_eV": {"rev-vdW-DF2": [0.72, 0.91, 1.1], "r²SCAN+rVV10": [0.7, 0.9, 1.09], "optB88-vdW": [0.67, 0.87, 1.06]}, "log10_rate_constant_per_s": {"rev-vdW-DF2": [11.7, 12.0, 12.2], "r²SCAN+rVV10": [11.6, 11.9, 12.1], "optB88-vdW": [11.2, 11.6, 11.9], "range": [0.5, 0.4, 0.3]}, "unbound_at_this_structure_or_too_weakly_bound_for_a_rate_in": ["RPBE"]}, "in_rev-vdW-DF2": {"bonded": "no bond to the slab", "bonds_to_the_slab_Å": "none, and the nearest contact is 2.96 Å", "own_bonds_Å": {"C1–H2": 1.09, "C1–H3": 1.1, "C1–H4": 1.09, "C1–Cl5": 1.8}, "bader_charge_e": 0.02, "bader_charges_e": {"C1": 0.12, "H2": 0.06, "H3": 0.06, "H4": 0.06, "Cl5": -0.27}, "work_function_eV": {"clean": 5.15, "with_it": 4.74}, "largest_move_of_a_slab_atom_Å": 0.02, "wavenumbers_cm-1": "26 41 45 54 62 109 684 993 999 1321 1416 1420 2969 3062 3084", "structure_Å": "C1 0.00 0.00 3.23; H2 0.12 -0.13 4.31; H3 -0.06 -0.96 2.71; H4 0.80 0.62 2.81; Cl5 -1.55 0.86 2.95"}, "run_times": ["a search for a fragment's poses with the learned potential PET-MAD (113 atoms): 194 s on 16 vCPUs (AMD EPYC).", "relaxations with a learned potential, and not DFT (113 atoms): 13 s on one shared H100.", "rev-vdW-DF2 relaxation of a slab, 6 runs (108 to 113 atoms): 32 to 180 s each on 16 vCPUs (AMD EPYC).", "rev-vdW-DF2 single point on a slab, with a search for lower electronic states, 3 runs (108 to 113 atoms): 19 to 245 s each on 16 vCPUs (AMD EPYC).", "r²SCAN+rVV10 single point on a slab, with a search for lower electronic states, 2 runs (108 to 113 atoms): 115 to 165 s each on 16 vCPUs (AMD EPYC).", "optB88-vdW single point on a slab, with a search for lower electronic states, 2 runs (108 to 113 atoms): 45 to 51 s each on 16 vCPUs (AMD EPYC).", "RPBE single point on a slab, with a search for lower electronic states, 2 runs (108 to 113 atoms): 34 to 39 s each on 16 vCPUs (AMD EPYC).", "rev-vdW-DF2 force constants of an adsorbate by finite differences in the DFT code (113 atoms): 337 s on 16 vCPUs (AMD EPYC)."]}